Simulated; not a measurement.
{"formula": "LaPtZn3", "space_group": "Cmcm", "property": "plasma frequency and Fermi velocity", "method": {"name": "r²SCAN", "program": "The DFT code and BoltzTraP2 26.3.1", "known_error": "In our tests on 28 metals, its plasma frequencies missed the measured ones by 13% in the median and were mostly too high, most of all in the magnets Fe and FeSn, at 1.7 and 2.6 times the measured."}, "notes": ["BoltzTraP2 interpolated the bands from 479 irreducible k-points. The sums over the Fermi surface are at 300 K, without spin–orbit coupling. The plasma frequency is Drude's, unscreened. All electrons are taken to have one mean free path λ, which isn't calculated. Correlations that make electrons heavier are left out."], "structure": {"cell": {"a": 5.74, "b": 10.282, "c": 6.584}, "sites": [["La", "4c", 0, 0.2361, 0.25], ["Pt", "4c", 0, 0.6446, 0.25], ["Zn", "4c", 0, 0.8881, 0.25], ["Zn", "8e", 0.2736, 0, 0]], "relaxed_in": "r²SCAN", "starting_structure": "a calculated one from the Alexandria database"}, "values": {"plasma_frequency_eV": 3.63, "rms_fermi_velocity_1e5_m_per_s": 5.64, "resistivity_times_mean_free_path_1e-16_ohm_m2": 22.7, "lowest_plasma_frequency_eV": 2.59, "highest_plasma_frequency_eV": 4.37, "resistivity_times_mean_free_path_along_best_axis_1e-16_ohm_m2": 16.2, "resistivity_times_mean_free_path_along_worst_axis_1e-16_ohm_m2": 41.8}, "ground_state": {"method": "r²SCAN", "program": "dft", "energy_above_hull_meV_per_atom": 24, "magnetic_order": "none"}, "notes_on_the_results": {"notes": ["The plasma frequency is 4.37 eV along c, 3.69 along a and 2.59 along b, with a root mean square of 3.63. On their own k-mesh, these sums have 0.31 states per eV and atom at the Fermi level.", "The resistivity times λ is 16.2 × 10⁻¹⁶ Ω m² along c, 21.6 along a and 41.8 along b, with a harmonic mean of 22.7."]}, "run_times": {"this_property": ["r²SCAN single point with band energies, 5 runs (10 atoms, 240 k-points): from 7 s (bands at 76 k-points) to 19 s (bands at 479 k-points) on 16 vCPUs (AMD EPYC), summing to 68 s.", "BoltzTraP2, band interpolation and Boltzmann transport, 3 runs (10 atoms, 5 bands): from 5 s (76 irreducible k-points) to 7 s (479 irreducible k-points) on 4 vCPUs (AMD EPYC), summing to 17 s.", "Together these used 19 vCPU-minutes."]}}